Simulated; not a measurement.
{"formula": "Ag2Bi2Al2S3Cl8", "space_group": "P-62c", "property": "piezoelectric response", "method": {"name": "r²SCAN+rVV10, from the Berry phases and stresses of strained cells, the Born charges and the vibrations at Γ, at 0 K, with the response to a field in r²SCAN", "program": "dft", "known_error": "In our tests of r²SCAN on three crystals like wurtzite, d₃₃ was 2 to 20% from the measured one, and a soft crystal's coefficients, or those whose electrons' and atoms' parts largely cancel, can be much further off."}, "notes": ["The coefficients are the independent ones of one domain, in Voigt's notation, with x along a and y in the plane of a and b. e is for a held strain, and d for a free crystal. Both change sign in the inverted crystal.", "The values leave out spin–orbit coupling.", "The remaining notes are on the crystal's structure and ground state.", "r²SCAN+rVV10 puts Cu's and Ag's filled d levels too high, so such a compound's gap is typically 1 to 2 eV too narrow, and can close.", "With spin–orbit coupling a gap in r²SCAN+rVV10 is usually too narrow, so it needn't be nearer the real one than the gap without."], "caution": "Some of these results are doubtful; see the notes after them.", "values": {"largest_longitudinal_e_C_per_m2": 0.08, "largest_longitudinal_d_pC_per_N": 5.7, "largest_shear_d_pC_per_N": null, "size_of_hydrostatic_d_pC_per_N": 0.0, "largest_longitudinal_g_mV_m_per_N": 64.0, "largest_thickness_coupling_k2_percent": 0.2, "largest_shear_thickness_coupling_k2_percent": null, "largest_clamped_film_e31f_C_per_m2": 0.14, "largest_harvesting_figure_GPa": 0.21, "e_C_per_m2": {"e11": 0.08}, "d_pC_per_N": null, "elastic_constants_GPa": {"C11": 44.8, "C12": 30.4, "C13": 9.5, "C33": 39.0, "C44": 7.2}}, "structure": {"cell": {"a": 6.892, "c": 22.016}, "sites": [["Ag", "2b", 0, 0, 0.25], ["Ag", "2c", "1/3", "2/3", 0.25], ["Bi", "4f", "1/3", "2/3", 0.6709], ["Al", "4f", "1/3", "2/3", 0.0802], ["S", "6h", 0.3794, 0.0475, 0.25], ["Cl", "4f", "1/3", "2/3", 0.5157], ["Cl", "12i", 0.099, 0.7592, 0.1165]], "relaxed_in": "r²SCAN+rVV10", "starting_structure": "a calculated one from the Materials Project"}, "ground_state": {"method": "r²SCAN+rVV10", "program": "dft", "energy_above_hull_meV_per_atom": 6, "magnetic_order": "none"}, "notes_on_the_results": {"notes": ["Strain coefficient, for a free crystal, as calculated but too unsure to count: d₁₁ = 5.7 pC/N.", "The longitudinal e is largest in size along a, at +0.08 C/m². Of that, +0.04 comes from the electrons with the atoms held, and +0.04 from the atoms' shifts.", "A plate's most nearly longitudinal thickness vibration has a coupling k² of up to 0.2%, with the plate's normal along a. Along it, the static permittivity with the cell held is 9.9, and the stiffness against stretching is 45 GPa. A shear thickness vibration's k² is too unsure to count as a result, since a small error in the forces would change it by more than a quarter.", "In a film that its substrate holds in the plane, the transverse coefficient e₃₁,f, which is the charge on its faces for a stretch in the plane, is up to 0.14 C/m² in size, with the film's normal along a. With that normal, e₃₁,f is −0.14 C/m² for a stretch along (x, y, z) = (0.00, 1.00, 0.00), against −0.02 for one across that. Of the −0.14, −0.07 comes from the electrons with the atoms held, and −0.07 from the atoms' shifts, to which the vibration at 38 cm⁻¹ (79% Cl, by kinetic energy) gives −0.19. The harvesting figure e₃₁,f²/ε is up to 0.21 GPa, with the normal along a, where the film's relative permittivity is 9.9.", "The strain coefficients d are too unsure to count one by one, since together they would change by more than a quarter with C₁₁, C₂₂, … C₆₆ each 1 GPa stiffer and the vibrations stiffer by their likely error. Most of that change comes from the vibrations, the lowest of which is at 14 cm⁻¹. So stiffened, the largest shear coefficient would be 8.4 pC/N. The largest longitudinal d is less sensitive, and is 5.7 pC/N in size, with the field along a. A plate's largest voltage coefficient g is less sensitive, and is 64.0 mV m/N in size, with the field along a. The crystal isn't polar, so an equal pressure on all sides gives no polarisation.", "No total e here reaches 0.1 C/m², and two programs' values can differ by 0.02 C/m², so e and the figures that follow from it are rough.", "Those oversensitive figures came out as follows: the shear k² 1.0% and the largest shear coefficient 11.3 pC/N.", "The lowest vibration at Γ, at 14 cm⁻¹, is too near zero to tell whether the crystal would distort.", "The remaining notes are on the crystal's structure and ground state.", "The ground state's band edges weren't searched for again with spin–orbit coupling, so its gap with that may be too wide."]}, "run_times": {"this_property": ["r²SCAN+rVV10 finite-difference Γ-point phonons with their ground state (34 atoms, 32 k-points): 8.7 min on 16 vCPUs (Intel Xeon).", "r²SCAN DFPT permittivity and Born charges with their ground state (34 atoms, 32 k-points, further k-points of its own for the field's response): 87 s on 16 vCPUs (AMD EPYC).", "r²SCAN+rVV10 single point with Berry-phase polarisation, 5 runs (34 atoms, 32 k-points): 9 to 31 s each on 16 vCPUs, summing to 89 s.", "Together these used 3.1 vCPU-hours."]}}